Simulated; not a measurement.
{"formula": "Sr3CrNb2O9", "space_group": "P-3m1", "property": "phonon spectrum", "method": {"name": "harmonic phonons by finite displacements in r²SCAN+U", "program": "Our DFT code for the forces and phonopy 4.13 for the interpolation, with our own scripts for the force constants and sums", "known_error": "In our tests of r²SCAN, 11 of 136 crystals with a measured structure had an imaginary mode, and in 7 crystals whose lowest mode was at 20i to 73i cm⁻¹, VASP's lay within 9 cm⁻¹ of it."}, "notes": ["The force constants are from frozen waves at 4 distinct wavevectors, on a superlattice that is at least 11 Å across.", "The electrons are smeared by 0.15 eV, which weakens any anomaly that comes from the Fermi surface.", "The zone's boundary is listed only where a wave doubles the cell.", "r²SCAN can invent an imaginary mode in a magnetic metal: in our test it gave a stable ferromagnet (hcp Co) a large one, in two programs.", "The k-points can move a metal's low modes far: in our tests a denser mesh raised one by half in one metal, and made a large imaginary one real in another.", "The dispersion's lines are in the reciprocal axes of the conventional cell, and run from Γ up to the wave that doubles the primitive cell. A point with * is interpolated, which is least sure for the lowest branches, and can make a real mode imaginary.", "A negative frequency is an imaginary one.", "The remaining notes are on the crystal's structure and ground state.", "r²SCAN+U can choose the wrong magnetic order, or give one to a crystal that really has none."], "caution": "Some of these results are doubtful; see the notes after them.", "values": {"has_imaginary_modes": true, "most_imaginary_frequency_cm-1": -91, "most_imaginary_at": "A", "highest_frequency_cm-1": 811, "optical_frequencies_at_gamma_cm-1": [100, 105, 105, 107, 107, 110, 110, 118, 118, 122, 122, 123, 123, 124, 124, 279, 279, 279, 288, 304, 304, 311, 318, 318, 355, 364, 364, 389, 389, 412, 412, 434, 445, 589, 589, 599, 629, 629, 635, 635, 724, 798], "frequencies_at_zone_boundary_cm-1": {"A": [-91, -91, -90, 78, 78, 84, 84, 98, 120, 120, 120, 122, 145, 145, 155, 155, 176, 204, 231, 242, 281, 281, 308, 308, 338, 338, 339, 340, 340, 382, 382, 400, 413, 417, 417, 422, 591, 591, 611, 612, 612, 649, 649, 657, 811], "M": [-72, 81, 87, 94, 97, 101, 103, 103, 105, 123, 150, 167, 174, 175, 190, 202, 203, 220, 235, 252, 256, 286, 287, 302, 309, 323, 328, 348, 360, 366, 367, 421, 425, 435, 437, 443, 565, 581, 606, 608, 616, 616, 633, 659, 783], "L": [84, 89, 97, 98, 98, 99, 101, 110, 119, 123, 140, 141, 146, 171, 177, 190, 199, 227, 233, 277, 283, 289, 300, 302, 303, 312, 320, 337, 346, 365, 385, 385, 406, 436, 447, 489, 571, 584, 585, 608, 620, 634, 638, 662, 770]}, "dispersion_cm-1": {"(ζ, 0, 0)": {"ζ = 0": [0, 0, 0, 100, 105, 105, 107, 107, 110, 110, 118, 118, 122, 122, 123, 123, 124, 124, 279, 279, 279, 288, 304, 304, 311, 318, 318, 355, 364, 364, 389, 389, 412, 412, 434, 445, 589, 589, 599, 629, 629, 635, 635, 724, 798], "ζ = 1/4*": [-9, 61, 65, 91, 98, 104, 104, 108, 108, 112, 130, 136, 137, 147, 153, 167, 188, 194, 246, 262, 265, 286, 290, 299, 319, 321, 332, 351, 352, 379, 385, 393, 404, 419, 444, 455, 585, 585, 599, 609, 622, 626, 635, 695, 792], "ζ = 1/2": [-72, 81, 87, 94, 97, 101, 103, 103, 105, 123, 150, 167, 174, 175, 190, 202, 203, 220, 235, 252, 256, 286, 287, 302, 309, 323, 328, 348, 360, 366, 367, 421, 425, 435, 437, 443, 565, 581, 606, 608, 616, 616, 633, 659, 783]}, "(ζ, ζ, 0)": {"ζ = 0": [0, 0, 0, 100, 105, 105, 107, 107, 110, 110, 118, 118, 122, 122, 123, 123, 124, 124, 279, 279, 279, 288, 304, 304, 311, 318, 318, 355, 364, 364, 389, 389, 412, 412, 434, 445, 589, 589, 599, 629, 629, 635, 635, 724, 798], "ζ = 1/3*": [80, 83, 96, 96, 99, 99, 106, 115, 115, 116, 128, 128, 163, 174, 174, 223, 235, 235, 238, 248, 248, 289, 296, 296, 308, 312, 312, 363, 366, 366, 396, 396, 406, 443, 443, 444, 559, 582, 582, 617, 625, 625, 642, 642, 774], "ζ = 1/2": [-72, 81, 87, 94, 97, 101, 103, 103, 105, 123, 150, 167, 174, 175, 190, 202, 203, 220, 235, 252, 256, 286, 287, 302, 309, 323, 328, 348, 360, 366, 367, 421, 425, 435, 437, 443, 565, 581, 606, 608, 616, 616, 633, 659, 783]}, "(0, 0, ζ)": {"ζ = 0": [0, 0, 0, 100, 105, 105, 107, 107, 110, 110, 118, 118, 122, 122, 123, 123, 124, 124, 279, 279, 279, 288, 304, 304, 311, 318, 318, 355, 364, 364, 389, 389, 412, 412, 434, 445, 589, 589, 599, 629, 629, 635, 635, 724, 798], "ζ = 1/4*": [-47, -35, -35, 50, 50, 79, 97, 97, 102, 116, 117, 117, 129, 129, 140, 157, 157, 186, 252, 268, 282, 282, 301, 301, 326, 326, 327, 359, 359, 374, 382, 382, 415, 415, 424, 439, 590, 590, 602, 618, 618, 645, 645, 691, 807], "ζ = 1/2": [-91, -91, -90, 78, 78, 84, 84, 98, 120, 120, 120, 122, 145, 145, 155, 155, 176, 204, 231, 242, 281, 281, 308, 308, 338, 338, 339, 340, 340, 382, 382, 400, 413, 417, 417, 422, 591, 591, 611, 612, 612, 649, 649, 657, 811]}}, "density_of_states": {"bin_width_cm-1": 50, "percent_of_modes": [1, 11, 15, 9, 7, 7, 12, 8, 7, 2, 0, 6, 10, 2, 0, 2, 0], "percent_imaginary": 0.9}, "mean_frequency_cm-1": null, "zero_point_energy_meV_per_atom": null, "vibrational_entropy_J_per_K_mol_atoms": null, "isochoric_heat_capacity_J_per_K_mol_atoms": null}, "structure": {"cell": {"a": 5.621, "c": 6.894}, "sites": [["Sr", "1a", 0, 0, 0], ["Sr", "2d", "1/3", "2/3", 0.3392], ["Cr", "1b", 0, 0, 0.5], ["Nb", "2d", "1/3", "2/3", 0.8244], ["O", "3e", 0.5, 0, 0], ["O", "6i", 0.1654, 0.8346, 0.6653]], "relaxed_in": "r²SCAN+U (U = 1 eV on Cr)", "starting_structure": "a calculated one from the Alexandria database"}, "ground_state": {"method": "r²SCAN+U", "program": "our DFT code", "energy_above_hull_meV_per_atom": 14, "magnetic_order": "ferromagnetic"}, "notes_on_the_results": {"notes": ["The imaginary modes weren't calculated again with more k-points, although too few can make one where the bands are steep.", "There are imaginary modes at 2 of the 4 wavevectors that were calculated. The lowest calculated mode is 91i cm⁻¹ at A. It has 100% of its kinetic energy on O. O moves furthest. So the crystal, as calculated, would distort at 0 K, unless zero-point motion prevents it. Heat can make such a structure stable, which harmonic phonons can't show.", "The sums over the modes don't count as values, since they need every mode to be real. With every imaginary mode, which is 0.9% of all, taken as a real one of the same size, the sums over the zone give a mean frequency of 315 cm⁻¹, a zero-point energy of 58.6 meV per atom, and at 298 K an entropy of 22.9 and a heat capacity of 20.0 J/(K·mol of atoms). The lowest gap in the spectrum runs from 489 to 559 cm⁻¹.", "It's calculated as a metal, without LO–TO splitting, so if the real crystal has a gap, the top of each band of modes may be too low.", "The forces are those of its calculated ferromagnetic order at 0 K.", "The remaining notes are on the crystal's structure and ground state.", "The lowest calculated mixture of competing phases rests on the fitted energy of Cr, with which that metal's compounds are usually off by 0.1 eV for each of its atoms, and seldom by over 0.3. Alloys and other metal-rich compounds of Cr are left out in r²SCAN+U, and one of them might lower the mixture.", "The Cr ions lie on a symmetry axis and, by a rough count from the net moment, may have their d level partly filled. Uniform strains that split it led to no clearly lower state, but no run started from a Jahn–Teller distortion that alternates from ion to ion. So r²SCAN+U could have missed a gap that needs such a distortion, or an order of the orbitals or charges.", "The ground state's Fermi level lies about 0.8 eV above a gap of about 1.5 eV, with 1 electron between them for every 15 atoms.", "The crystal comes out as a metal with its U, which suits insulators: a U favours moments, and an order of charges or orbitals that would open a gap can be missed."]}, "run_times": {"this_property": ["Our DFT code, r²SCAN+U single point, 53 runs (spin-polarised): from 13 s (15 atoms, 288 k-points) to 2.5 min (30 atoms, 144 k-points) on 16 vCPUs (AMD EPYC), summing to 75 min.", "phonopy, phonon spectrum and thermal properties from given force constants (15 atoms): 2 s on 4 vCPUs (AMD EPYC).", "phonopy, phonon density of states from given force constants (15 atoms): 2 s on 4 vCPUs (AMD EPYC).", "phonopy, phonon dispersion from given force constants (15 atoms): 2 s on 4 vCPUs (AMD EPYC).", "Together these used 20 vCPU-hours."]}}